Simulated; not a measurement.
{"formula": "Ta2RuPtSn2", "space_group": "I-42d", "property": "spin–orbit splittings at the band edges", "method": {"name": "r²SCAN with spin–orbit coupling", "program": "dft", "known_error": "In our tests on 11 semiconductors with no atom heavier than tellurium, r²SCAN's split-off energies were typically 5% under the measured ones (in Carrier and Wei, arXiv:cond-mat/0403409), while its gaps are usually too narrow, and its spin splittings have had only one test against measurement (Sakano et al., arXiv:1205.3005)."}, "notes": ["The bands, and so the gap, were made self-consistent with spin–orbit coupling, with no atom moved.", "Coordinates of k are in the reciprocal axes of the conventional cell.", "The remaining notes are on the crystal's structure and ground state.", "In an intermetallic compound, boride, carbide or silicide of a transition metal, the gap in r²SCAN can be too wide as well as too narrow."], "values": {"r²SCAN_gap_without_the_coupling_eV": 1.05, "r²SCAN_gap_with_the_coupling_eV": 0.99, "valence_top_at": "near k = (0.54, 0.46, 0.17)", "conduction_bottom_at": "zone-boundary point k = (0, 0, 1)", "valence_spin_splitting_meV": 51, "valence_spin_splitting_coefficient_α_eV_Å": 0.27, "conduction_spin_splitting_meV": 0}, "structure": {"cell": {"a": 6.205, "c": 12.374}, "sites": [["Ta", "8d", 0.2424, 0.25, 0.125], ["Ru", "4a", 0, 0, 0], ["Pt", "4b", 0, 0, 0.5], ["Sn", "8d", 0.7547, 0.25, 0.125]], "relaxed_in": "r²SCAN", "starting_structure": "a calculated one from the Open Quantum Materials Database"}, "ground_state": {"method": "r²SCAN", "program": "dft", "energy_above_hull_meV_per_atom": 0, "magnetic_order": "none"}, "notes_on_the_results": {"notes": ["Without the coupling, neither edge is a threefold level that lies clear of the other bands, so no split-off energy is given.", "Spins at the valence edge: the band's two branches lie 51 meV apart. The edge lies 0.104 Å⁻¹ from the zone-boundary point k = (0.5, 0.5, 0), where time reversal makes them meet, and 9.6 meV higher than the band there. Near that point they part by 2αk, with a linear coefficient α of 0.27 eV Å along [0 0 1], 0.09 along [1 1 0], and next to nothing at right angles to both. The spins keep mostly to one axis, along [1 −1 0]. Their component along it makes up 100% of their squared length, with each direction of k weighted by its splitting squared. The points that are equivalent to it, or nearly, have other axes, and over them all the share is 50%. Rashba's pattern makes up 50% of the spins' squared length, with the same weights.", "Spins at the conduction edge: the band's two branches lie within 1 meV of each other. At the zone-boundary point k = (0, 0, 1) the level is fourfold, or nearly, so no one linear coefficient describes it. In the directions that were tried, a step of 0.004 Å⁻¹ parts the two levels nearest the gap as an α of up to 0.06 eV Å would, which doesn't count."]}, "run_times": {"this_property": ["r²SCAN+SOC single point with band energies (12 atoms, 36 k-points, with a search for the band edges over many further k-points): 51 s on 16 vCPUs (AMD EPYC)."]}}